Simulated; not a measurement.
{"formula": "Lu3SnC", "space_group": "Pm-3m", "property": "phonon-limited electrical resistivity", "method": {"name": "Harmonic phonons and their coupling to the electrons by linear response in r²SCAN, without spin–orbit coupling, and then the Boltzmann equation, whose result our own script scales to the converged plasma energy", "program": "dft", "known_error": "In our tests it gave 0.35 to 1.6 times the measured resistivities of 37 compounds, and typically 0.85 times."}, "notes": ["The mesh of phonons stands for a supercell 14 Å wide. The electrons' smearing of 0.4 eV, with which the phonons were calculated, can hide a weak charge-density wave. For the sums over the Fermi surface, the phonons and their coupling were interpolated onto a much denser mesh.", "The wire is a square one along an edge of the cubic cell, whose walls scatter every electron diffusely. Wires in other directions may differ: in our two tests on cubic metals, they gave up to 7% more in NiAl, and about twice as much in ReO₃.", "In our tests on 20 superconductors, λ in r²SCAN was typically 1.5 times the value inferred from experiment."], "caution": "Some of these results are doubtful; see the notes after them.", "structure": {"cell": {"a": 4.726}, "sites": [["Lu", "3c", 0, 0.5, 0.5], ["Sn", "1a", 0, 0, 0], ["C", "1b", 0.5, 0.5, 0.5]], "relaxed_in": "r²SCAN", "starting_structure": "a calculated one from the Materials Project"}, "values": {"resistivity_300K_microohm_cm": 29, "resistivity_rise_300K_percent_per_K": 0.37, "resistivity_77K_microohm_cm": 5.4, "resistivity_of_8nm_wire_along_best_of_three_axes_300K_microohm_cm": 64, "current_weighted_mean_free_path_300K_nm": 7.2, "drude_lifetime_300K_fs": 14, "electronic_thermal_conductivity_by_wiedemann_franz_300K_W_per_m_K": 25, "plasma_energy_eV": 3.4, "root_mean_square_fermi_speed_1e6_m_per_s": 0.48, "states_of_both_spins_at_fermi_level_per_eV_per_atom": 0.42, "electron_phonon_coupling_lambda": 0.28, "transport_electron_phonon_coupling": 0.32, "phonon_energy_below_which_half_of_the_transport_coupling_lies_meV": 12, "phonon_energy_below_which_half_of_the_resistivity_at_77K_lies_meV": 11}, "ground_state": {"method": "r²SCAN", "program": "dft", "energy_above_hull_meV_per_atom": 0, "magnetic_order": "none"}, "notes_on_the_results": {"notes": ["In μΩ cm, the resistivity is 1207 times the transport coupling, λ_tr, over the square of the plasma energy in eV, times 0.94 for how fully 300 K excites the phonons, and times 0.96 for the rest: the current favours the states that scatter least, and the bands change within kT of the Fermi level. The rise with temperature and the value at 77 K are by Ziman's formula, which at 77 K lay 10 to 80% above the full Boltzmann equation in our tests.", "The mean free path isn't scaled to the converged plasma energy, and its convergence with the mesh for the Fermi surface wasn't checked. With an eighth of the points on the mesh for the Fermi surface, the resistivity comes out within 1%, and the wire's differs by under 1%. The full mesh's density of states is within 3% of the converged one. The phonons' own mesh wasn't refined. The phonons were calculated directly at none of the wavevectors that would double the primitive cell, so an instability there could be missed."]}, "run_times": {"this_property": ["r²SCAN single point, 2 runs (5 atoms): 8 s (5×5×5 k-mesh) and 15 s (864 k-points) on 4 vCPUs (Intel Xeon).", "r²SCAN relaxation (5 atoms, 500 k-points, 2 steps): 8 s on 4 vCPUs (Intel Xeon).", "r²SCAN DFPT electron–phonon coupling with its ground state, Boltzmann resistivity and Eliashberg equations (5 atoms, 6×6×6 k-mesh, 3×3×3 q-mesh, 18×18×18 fine k- and q-mesh): 5.1 min on 16 vCPUs (Intel Xeon).", "Together these used 84 vCPU-minutes."]}}